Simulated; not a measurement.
{"formula": "Mg3ZrFe8", "space_group": "R3m", "property": "magnetocrystalline anisotropy and orbital moments", "method": {"name": "r²SCAN with spin–orbit coupling, in the projected form, by second variation, summed by tetrahedra, without the spins' canting", "program": "dft", "known_error": "On 20 ferromagnetic metals in our tests, given their measured structures and orders, it had the measured easy direction for 16 and the anisotropy constant within a factor of two for 10, but another order can reverse its sign. r²SCAN has no unique form for spins that can tilt. On 60 random magnets with small cells, in the DFT code but with smearing, older PAW data and coarser k-meshes, the spin–orbit part in its multicollinear form, which we trust less, differed from the projected form's by a median of 21%, and had the other sign for 6."}, "notes": ["The anisotropy is for 0 K, and includes the dipolar energy. We haven't tested the orbital moments against measurements.", "An element's sites are numbered as they come in the structure.", "The remaining notes are on the crystal's structure and ground state.", "r²SCAN puts the magnetic metals Cr, Fe and Co too low in energy beside many of their compounds, so one that has been made can seem unstable, most of all where that element is among its competing phases.", "r²SCAN can give a metal moments that are too large, or that the real one lacks, and can choose the wrong order."], "structure": {"cell": {"a": 4.969, "c": 24.361}, "sites": [["Mg", "3a", 0, 0, 0], ["Mg", "3a", 0, 0, 0.1242], ["Mg", "3a", 0, 0, 0.4972], ["Zr", "3a", 0, 0, 0.623], ["Fe", "3a", 0, 0, 0.3105], ["Fe", "3a", 0, 0, 0.8115], ["Fe", "9b", 0.1664, 0.8336, 0.8943], ["Fe", "9b", 0.1671, 0.8329, 0.3946]], "relaxed_in": "r²SCAN", "starting_structure": "a calculated one from the Alexandria database"}, "values": {"anisotropy_constant_MJ_per_m3": -0.3, "anisotropy_energy_meV_per_magnetic_atom": -0.041, "easy_plane_at_right_angles_to": "c", "direction_is_clear_of_the_k_point_error": true, "field_that_turns_it_out_of_the_plane_T": 0.62, "spin_magnetisation_T": 1.22, "orbital_moments_μB": {"spins along c": {"Zr": -0.025, "Fe1": 0.044, "Fe2": 0.052, "Fe3": 0.053, "Fe4": 0.046}, "spins along a": {"Zr": -0.026, "Fe1": 0.052, "Fe2": 0.051, "Fe3": 0.049, "Fe4": 0.052}}}, "ground_state": {"method": "r²SCAN", "program": "dft", "energy_above_hull_meV_per_atom": 112, "magnetic_order": "ferrimagnetic"}, "notes_on_the_results": {"notes": ["Spin–orbit coupling is added to the collinear state by second variation. In r²SCAN the spin moments within atomic spheres are Mg1 −0.17, Mg2 −0.18, Mg3 −0.17, Zr −0.78, Fe1 2.67, Fe2 2.65, Fe3 2.60, Fe4 2.66 μB. The magnetic atoms are taken to be those of Fe1, Fe2, Fe3 and Fe4.", "The spins lie in the plane at right angles to c. Along c they cost 0.041 meV per magnetic atom more, so K = −0.301 MJ/m³, to within about 0.034 from the k-points and how they are summed.", "In meV per magnetic atom, the energy along a less that along c is made of −0.0316 from spin–orbit coupling in second variation with smearing, −0.0092 from removing the smearing and +0.0001 from the dipolar fields between the atoms (without a sample's shape). Half the change in each element's spin–orbit energy is Mg −0.0003, Zr +0.0052, Fe −0.0359. That splits what two elements cause together equally between them, and would add up to the first part if second order were exact.", "Orbital moments are means over a site's atoms, projected on orthogonalised (Löwdin) atomic orbitals, in second variation, and positive where parallel to the atom's spin.", "As a magnet it has no easy axis, and so no magnetic hardness.", "The dipolar part is summed over the spin density of the run without spin–orbit coupling. It leaves out each atom's field on itself, taking an atom to be all the points that lie nearest to it.", "In its projected form, r²SCAN sees the spin density only along the direction that is being tested, so a tilt of the spins away from that direction has no exchange field. Symmetry lets the spins cant when they lie along some of these directions. The projected form leaves out the energy of that canting, which can exceed the whole anisotropy, and reverse its sign.", "The finest k-mesh has 2,048 points. The directions' energies are summed on it by tetrahedra, which have no smearing but converge more slowly with the k-mesh. The density, the spin and orbital moments and the elements' shares have a Gaussian smearing of 0.1 eV. The PAW data and the cutoff, of 561 eV, are the defaults of the DFT code."]}, "run_times": {"this_property": ["r²SCAN single point (12 atoms, 256 k-points, spin-polarised): 58 s on 4 vCPUs (Intel Xeon).", "NumPy and SciPy, dipolar sum over the spin density: 9 s on 4 vCPUs (Intel Xeon).", "r²SCAN single point with force-theorem magnetic anisotropy, continued from the converged state (12 atoms, 256 k-points, 2,048-point k-mesh for the non-self-consistent bands, spin-polarised): 9.9 min on 4 vCPUs (Intel Xeon).", "Together these used 44 vCPU-minutes."]}}